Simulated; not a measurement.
{"formula": "Hg0.364Mg0.636S", "space_group": "F-43m", "property": "random alloy", "of": {"alloy": "Hg1-xMgxS", "x": 0.636}, "method": {"name": "r²SCAN+rVV10 on a special quasirandom cell of 110 atoms, at 0 K and without the entropy of mixing; the gap is HSE06's without spin–orbit coupling, self-consistent on one k-point, plus what a dense mesh adds in the end members, and with degenerate band edges averaged", "program": "The DFT code, and icet 4.0 for the arrangement", "known_error": "In our tests on 14 alloys of tetrahedral semiconductors, the gap (with spin–orbit coupling, where that was calculated) was on average 0.2 eV narrower than the measured one (mostly at low temperature); and six alloys' interaction parameters lay on average 0.03 eV from those fitted to phase diagrams, usually above."}, "notes": ["The distances are means over each shared site's 4 nearest atoms.", "The formation energy is relative to solid Hg, hcp Mg and orthorhombic S₈."], "caution": "Some of these results are doubtful; see the notes after them.", "structure": {"cell": {"a": 5.732}, "sites": [[{"Hg": 0.364, "Mg": 0.636}, "4a", 0, 0, 0], ["S", "4c", 0.25, 0.25, 0.25]], "relaxed_in": "r²SCAN+rVV10", "starting_structure": "one between the relaxed HgS and MgS, both begun in the structure of HgS, which is a measured one from the Crystallography Open Database"}, "values": {"band_gap_eV": 2.33, "band_gap_with_spin_orbit_eV": null, "gap_type": null, "bowing_at_this_x_eV": null, "end_members_gaps_in_this_structure_eV": {"HgS": 0.39, "MgS": 4.57}, "mixing_energy_meV_per_atom": 4.9, "interaction_parameter_eV_per_shared_site": 0.042, "formation_energy_eV_per_atom": -1.112, "density_g_per_cm3": 4.25, "volume_Å3_per_atom": 23.54, "volume_above_vegards_law_percent": -0.3, "mean_nearest_neighbour_distances_Å": {"Hg–S": 2.55, "Mg–S": 2.44}}, "ground_state": {"method": "r²SCAN+rVV10", "program": "dft", "energy_above_hull_meV_per_atom": 57}, "notes_on_the_results": {"notes": ["The valence top has only 47% of its weight at Γ, unlike an end member's, so the gap counts as neither direct nor indirect. It may be narrower in a larger cell.", "The gap with spin–orbit coupling has no value, since the valence top's levels lie 0.17 eV apart in this cell, and the coupling moves them differently. Taken as it stands, the coupling's change of −0.10 eV would give 2.23 eV.", "The bowing has no value, since a band edge is unlike the end members'. Taken as they stand, the gaps would give 3.09 eV.", "Among measured and predicted phases the hull is of MgS (Fm-3m) and HgS (P3_221), and lies 52 meV per atom below the end members in this structure, from which the mixing energy is taken.", "The structure is the supercell's average, in HgS's symmetry, and the atoms lie up to 0.18 Å from its sites. A learned potential took the relaxation's first steps, and DFT finished it."]}, "run_times": {"this_property": ["r²SCAN+rVV10 single point, 4 runs (2 atoms): from 3 s (6×6×6 k-mesh, spin-polarised) to 6 s (1,024 k-points, spin-polarised, light settings) on 4 vCPUs (AMD EPYC), summing to 18 s.", "r²SCAN+rVV10 relaxation, 2 runs (2 atoms, 4 steps): 6 s (16×16×16 k-mesh) and 7 s (12×12×12 k-mesh) on 4 vCPUs (AMD EPYC).", "r²SCAN+rVV10 single point with band energies, 3 runs (2 atoms, 1,024 k-points): from 5 s (bands at 145 k-points) to 5 s (bands at 2 k-points) on 4 vCPUs (AMD EPYC), summing to 15 s.", "r²SCAN+rVV10 single point with density of states (2 atoms, 14×14×14 k-mesh): 4 s on 4 vCPUs (AMD EPYC).", "r²SCAN+rVV10+SOC single point with density of states (2 atoms, 14×14×14 k-mesh): 7 s on 16 vCPUs (AMD EPYC).", "r²SCAN+rVV10+SOC single point with band energies, 2 runs (2 atoms, 14×14×14 k-mesh): 7 s (with a search for the band edges over many further k-points) and 8 s (bands at 7 k-points) on 4 vCPUs (AMD EPYC).", "The learned potential PET-MAD, first guess at the structure, which DFT may not use (2 atoms): 10 s on 4 vCPUs (Intel Xeon).", "r²SCAN+rVV10 single point, 5 runs (2 atoms): from 4 s (1,024 k-points) to 11 s (440 k-points) on 4 vCPUs (Intel Xeon), summing to 35 s.", "r²SCAN+rVV10 relaxation, 3 runs (2 atoms): from 5 s (5×5×5 k-mesh, 2 steps) to 7 s (5×5×5 k-mesh, 5 steps) on 4 vCPUs (Intel Xeon), summing to 19 s.", "r²SCAN+rVV10 relaxation (110 atoms, 2×2×2 k-mesh, 4 steps): 2.5 min on 16 vCPUs (Intel Xeon).", "r²SCAN+rVV10 single point with band energies, 4 runs (2 atoms): from 3 s (6×6×6 k-mesh, bands at 9 k-points) to 6 s (55 k-points, bands at 2 k-points) on 4 vCPUs (Intel Xeon), summing to 19 s.", "r²SCAN+rVV10 single point with band energies (110 atoms, 1 k-point, bands at 1 k-point): 36 s on 16 vCPUs (Intel Xeon).", "The learned potential PET-MAD, relaxations of the shaken end members, with the choice of their supercell (110 atoms): 61 s on 4 vCPUs (AMD EPYC).", "HSE06 single point with band energies, 4 runs (2 atoms, bands at 2 k-points): from 5 s (5×5×5 k-mesh) to 16 s (55 k-points) on 16 vCPUs (Intel Xeon), summing to 38 s.", "icet and the learned potential PET-MAD, search for a special quasirandom structure, and its relaxation to start DFT from (110 atoms): 51 s on 4 vCPUs (AMD EPYC).", "r²SCAN+rVV10+SOC single point with band energies, 2 runs (2 atoms, 55 k-points, bands at 2 k-points): 8 to 10 s each on 4 vCPUs (Intel Xeon).", "r²SCAN+rVV10+SOC single point with band energies (110 atoms, 1 k-point, bands at 1 k-point): 2.4 min on 16 vCPUs (Intel Xeon).", "HSE06 single point with unfolded bands (110 atoms, 1 k-point, bands at 1 k-point): 19 min on 32 vCPUs (Intel Xeon).", "Together these used 12 vCPU-hours.", "Of these, the runs added for a random alloy's supercell (methods run: r²SCAN+rVV10, a learned potential, HSE06, r²SCAN+rVV10+SOC) used 12 vCPU-hours.", "A calculation may also rest on runs that weren't added for it.", "Its runs, timed or not, include those on its pure end members."]}}